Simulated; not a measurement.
{"formula": "La2Cu3Ga5", "space_group": "Ibam", "property": "optical response and colour of a metal", "method": {"name": "r²SCAN", "program": "dft", "known_error": "In our tests on 21 metals, its reflectance near 633 nm missed the measured one by 4 percentage points in the median, but by 19 to 28 in copper, TiN and AuAl₂, and in an earlier test by 38 in VN."}, "notes": ["The spectrum is that of independent particles, without local fields or spin–orbit coupling. The free electrons' damping isn't calculated, but taken as 0.1 eV. The transitions between bands are smeared by 0.1 eV, and their lifetimes, which would smooth peaks and dips, are left out.", "A reflectance is a flat surface's at normal incidence, and the colour is that of its mirror reflection in daylight. They and ε are means over polarisations. The film is free-standing and has that mean ε, and the sunlight is AM1.5G. The sphere is far smaller than the wavelength, and a value for a range is a mean over photon energy.", "r²SCAN puts the filled d bands of Cu too high, so any transitions from them begin too low, in a true metal by some tenths of an eV. r²SCAN misplaces the f levels of La, so the transitions from or to them are unreliable.", "The lowest plasmon is taken as the first energy at which ε₁ rises through zero with an ε₂ under 2, or under 5 if that zero is sharp. The strongest peak of energy loss can lie far higher. Over 8 eV ε₁ often grazes zero, so the plasmon can be many eV wide, and another zero could have counted. Its energy hasn't been tested against measurement."], "caution": "The crystal's structure or ground state is in some doubt; see the notes after the results.", "structure": {"cell": {"a": 10.259, "b": 12.071, "c": 6.025}, "sites": [["La", "8j", 0.2457, 0.3726, 0], ["Cu", "4a", 0, 0, 0.25], ["Cu", "8j", 0.1225, 0.6268, 0], ["Ga", "4b", 0.5, 0, 0.25], ["Ga", "8g", 0, 0.2465, 0.25], ["Ga", "8j", 0.139, 0.1148, 0]], "relaxed_in": "r²SCAN", "starting_structure": "a calculated one from the Alexandria database"}, "values": {"unscreened_plasma_energy_of_free_electrons_eV": 4.38, "least_unscreened_plasma_energy_over_polarisations_eV": 4.2, "polarisation_of_plasmon_and_onset": "none, as they are those of the mean ε", "lowest_plasmon_eV": 13.48, "interband_onset_eV": null, "reflectance_percent": {"450 nm": 51, "550 nm": 52, "633 nm": 53, "650 nm": 52}, "permittivity_at_633_nm": {"ε1": -0.73, "ε2": 19}, "interband_ε2": {"0.5 eV": 59, "0.75 eV": 38, "1 eV": 26, "1.25 eV": 19, "1.5 eV": 17, "2 eV": 18, "3 eV": 12, "5 eV": 8.0}, "plasmonic_quality_−ε1/ε2_at_633_nm": 0.04, "colour_CIELAB": {"L*": 77, "a*": 0, "b*": 2, "C*": 2}, "sunlight_absorbed_by_an_opaque_piece_percent": 40, "daylight_through_a_10_nm_film_percent": 26, "width_of_hyperbolic_range_eV": 0.0, "absorption_of_a_small_sphere_in_water_um2_per_um3": {"400 to 700 nm": 17, "700 to 1350 nm": 6.9}, "mean_interband_ε2_from_800_to_2500_nm": 29}, "ground_state": {"method": "r²SCAN", "program": "dft", "energy_above_hull_meV_per_atom": 0, "magnetic_order": "none"}, "notes_on_the_results": {"notes": ["The free electrons' plasma energy is 4.38 eV (4.2 along a, 4.5 along b and 4.4 along c). The mean ε₁ first rises through zero at 1.84 eV, but with an ε₂ of 18 that is too damped to count as a plasmon. The lowest zero that is sharp, or has little loss, is the plasmon at 13.48 eV.", "The mean ε₂ of the transitions between bands is already over 1 at 0.3 eV, the lowest energy that is looked at, so no onset is given. A clear window, in which it stays under 1 just above the plasmon, is looked for only where the plasmon lies under 5 eV.", "At 633 nm, depending on the polarisation, it reflects 47% along a, 55% along b and 56% along c, a contrast of 9 points.", "The absorption of a small sphere of it in water has no strong, clear peak between 0.5 and 5 eV, but rises to 65 μm² per μm³ by 5 eV. The sphere's plasmon needs ε₁ near −3.5 and a small ε₂.", "From 2.00 eV to 3.49 eV, ε₁ is negative for one polarisation and positive for another, and that is the widest of several such stretches. But to count as hyperbolic it has to be larger in size than ε₂ in both, and no such range is 0.05 eV wide. Within that stretch it comes nearest at 2.92 eV, where ε is 3.7 + 13i along a, −3.2 + 12i along b and −4.0 + 12i along c.", "The remaining notes are on the crystal's structure and ground state.", "Learned potentials relaxed some other structures of this formula and put them higher, and DFT didn't calculate them, so one may still be lower."]}, "run_times": {"this_property": ["r²SCAN single point with independent-particle optics (20 atoms, 192 k-points, 96-point k-mesh for the optics, 303 bands, k·p interpolation between the k-points): 1.8 min on 16 vCPUs (Intel Xeon)."]}}